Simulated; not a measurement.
{"formula": "LaGd2Mg3Ir3", "space_group": "Amm2", "property": "orbital make-up of the electronic states", "method": {"name": "r²SCAN, with Löwdin's projections of the states", "program": "our DFT code", "known_error": "In our tests on 61 crystals, our DFT code and VASP agreed within 0.05 eV on a centre and 1 point on a share nine times in ten, but another choice of orbitals often changes a share by 10 to 60% of itself, and typically moves a centre by 0.1 eV, or by 0.3 for an early metal's d and 0.7 for a metal's p."}, "notes": ["Our DFT code projects the states on free atoms' orbitals, made orthogonal by Löwdin's method, and our own script averages over energy, so counts and shares are approximate.", "A shell's centre is the mean energy of the middle 80% of its filled states, over all its element's atoms, and its marks are the means around their 10% and 90% points. Its count includes its share of the bonds, so a formally empty shell has one too.", "r²SCAN puts Gd's filled 4f states about 3 eV too high, and its empty ones too low.", "Energies are from the Fermi level, and states are counted down to −12 eV, or −17 for La 5d and Gd 5d. A shell may have gaps between its marks, so its centre is a mean and needn't be a level. Weight in a distant band can pull a mark far out, and the centre too.", "Densities of states are of both spins, and are converged to about 5%, except beside narrow peaks and in dips. Those at the Fermi level are averaged over about 0.1 eV, so beside a steep edge they take in its tail.", "The rest of the states lies in shells that aren't named, such as most elements' outer s, or in no orbital, as between the atoms. Most metals' empty p shells aren't projected on, so their neighbours' counts and shares take in part of that weight.", "The d shells of La and Gd are wide enough to take in part of the neighbours' states, so their weight in the filled states and at the Fermi level can be too high.", "The f shell of La is empty in the free atom, so its count is mixed in from other states, and its weight in the filled states and at the Fermi level depends much on the projection.", "These states are calculated without spin–orbit coupling, which would split Gd 4f and Ir 5d.", "The remaining notes are on the crystal's structure and ground state.", "r²SCAN can choose the wrong magnetic order in a metal."], "caution": "The crystal's structure or ground state is in some doubt; see the notes after the results.", "values": {"filled_shells": {"La 5d": {"electrons_per_atom": 2.4, "centre_eV": -2.61, "lower_mark_eV": -4.3, "upper_mark_eV": -0.5}, "La 4f": {"electrons_per_atom": 0.2, "centre_eV": -1.91, "lower_mark_eV": -3.1, "upper_mark_eV": -0.5}, "Gd 5d": {"electrons_per_atom": 2.2, "centre_eV": -2.58, "lower_mark_eV": -4.2, "upper_mark_eV": -0.5}, "Gd 4f": {"electrons_per_atom": 7.1, "centre_eV": -5.18, "lower_mark_eV": -5.2, "upper_mark_eV": -5.1}, "Ir 5d": {"electrons_per_atom": 8.4, "centre_eV": -2.36, "lower_mark_eV": -3.3, "upper_mark_eV": -1.5}}, "states_at_the_fermi_level_per_eV_per_atom": 0.46, "mean_states_per_eV_per_atom_in_ranges_from_the_fermi_level": {"−1.5 to 0 eV": 0.42, "−0.3 to 0 eV": 0.4, "0 to 0.3 eV": 0.54, "0 to 1.5 eV": 0.71}, "shares_at_the_fermi_level_percent": {"Gd 5d": 29, "Ir 5d": 19, "La 5d": 17, "La 4f": 2, "Gd 4f": 1, "the rest": 32}, "states_at_the_fermi_level_per_eV_per_atom_of_its_element": {"La 5d": 0.71, "La 4f": 0.072, "Gd 5d": 0.6, "Gd 4f": 0.028, "Ir 5d": 0.26}}, "structure": {"cell": {"a": 4.13, "b": 12.644, "c": 7.339}, "sites": [["La", "2a", 0, 0, 0], ["Gd", "4d", 0, 0.2057, 0.3791], ["Mg", "2b", 0.5, 0, 0.346], ["Mg", "4e", 0.5, 0.1219, 0.7011], ["Ir", "2a", 0, 0, 0.5774], ["Ir", "4e", 0.5, 0.1698, 0.0821]], "relaxed_in": "r²SCAN", "starting_structure": "a calculated one from the Open Quantum Materials Database"}, "ground_state": {"method": "r²SCAN", "program": "our DFT code", "energy_above_hull_meV_per_atom": 7, "magnetic_order": "antiferromagnetic", "kind_of_order_is_decided_in_this_method": false}, "notes_on_the_results": {"notes": ["Within 1.5 eV of the Fermi level the density of states, per eV and atom and averaged over about 0.1 eV, is highest (0.88) at +1.20 eV. Within 1.5 eV of the Fermi level it is lowest (0.28) at −0.60 eV.", "The remaining notes are on the crystal's structure and ground state.", "The magnetic order is undecided, since the lowest states are too close to rank with confidence."]}, "run_times": {"this_property": ["Our DFT code, r²SCAN single point with density of states (18 atoms, 180 k-points, 968-point k-mesh for the density of states, spin-polarised): 2.0 min on 16 vCPUs (AMD EPYC)."]}}